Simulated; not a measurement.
{"formula": "Ba2Rh2Si", "space_group": "C2/c", "property": "electric field gradients and quadrupole couplings", "method": {"name": "r²SCAN", "program": "dft", "known_error": "In our tests on 74 crystals, 83 quadrupole couplings of various elements lay typically 10% from the measured ones, and within 25% four times in five, though small ones can be far off."}, "notes": ["The gradients are for atoms at rest. Vzz is the tensor's principal value of largest size. A coupling is the size of eQVzz/h, for the isotope's tabulated quadrupole moment Q (Stone, IAEA, INDC(NDS)-0833, 2021)."], "caution": "Some of these results are doubtful; see the notes after them.", "structure": {"cell": {"a": 10.818, "b": 6.237, "c": 7.564, "beta": 101.57}, "sites": [["Ba", "8f", 0.1506, 0.1202, 0.1484], ["Rh", "8f", 0.1129, 0.3838, 0.5111], ["Si", "4e", 0, 0.57, 0.25]], "relaxed_in": "r²SCAN", "starting_structure": "a calculated one from the Alexandria database"}, "values": {"sites": {"Ba": {"Vzz_1e21_V_per_m2": -15.6, "asymmetry": 0.66, "Vzz_axis": "towards a neighbouring Si", "isotope": "137Ba", "quadrupole_coupling_size_MHz": 89.2, "highest_NQR_line_MHz": 47.7}, "Rh": {"Vzz_1e21_V_per_m2": 7.2, "asymmetry": 0.81}, "Si": {"Vzz_1e21_V_per_m2": 3.21, "asymmetry": 0.43}}}, "ground_state": {"method": "r²SCAN", "program": "dft", "energy_above_hull_meV_per_atom": 77, "magnetic_order": "none"}, "notes_on_the_results": {"notes": ["At Rh and Si, a coarser mesh of k-points may change the gradient by up to a quarter, or by 0.04 × 10²¹ V/m² where it is small.", "Where the asymmetry is near 1, Vzz's sign and axis say little."]}, "run_times": {"this_property": ["r²SCAN single point with electric field gradients, 2 runs (10 atoms): 19 s (800 k-points) and 22 s (1,690 k-points) on 16 vCPUs."]}}